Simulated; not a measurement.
{"step": "WO(C2H4)Cl3* → WOCl3* + C2H4*", "face": "W(110)", "about": "Part of a network of reactions for the thermal atomic layer deposition of W on itself. The slab was cut from the crystal at rev-vdW-DF2's lattice (a = 3.172 Å), and is 6.7 Å thick, with its lowest 50% of atoms held. In rev-vdW-DF2's tests of this slab with Cl, CO and an adatom, a finer k-mesh than the energies' moved an energy of adsorption by up to 0.04 eV (2.1%), a wider cell (where the site was the same) by 0.010 eV (0.5%), and more held layers by 0.02 eV (0.8%), where the percentages are of those energies' mean size.", "method": "Plane-wave PAW DFT in our DFT code. rev-vdW-DF2 made the structures and vibrations, from starts that learned potentials proposed, and r²SCAN+rVV10, optB88-vdW and RPBE are single points on those structures. optB88-vdW is close kin to rev-vdW-DF2, so their agreement shows little, and RPBE has no dispersion, so it binds large fragments too weakly. A star marks what is adsorbed. Each fragment is alone in its cell on a clean face, where a film that grows is crowded and rough. Energies are electronic, with no zero-point energy unless they say so. The slab is W64, with its lowest 32 atoms held, in a cell of 1.14 nm² by 25 Å, with a dipole correction. Its k-mesh is 3×3 for structures and 3×3 for energies, which are extrapolated from a Gaussian smearing of 0.2 eV. Each energy had a search for lower electronic states. rev-vdW-DF2's also tested for a magnet, and the other methods have spin only where it found one. Wavenumbers are with the slab held still, so by the reduced mass the stretch of a bond to one of its atoms is too low, by up to about half where that atom is much the lighter. Reactants and products are each at their lowest found, and apart, from runs that aren't among those timed here. Atoms count as bonded within 1.22 times the sum of their covalent radii plus 0.1 Å, and hollows of different stacking aren't told apart.", "search": "The learned potential PET-MAD began 32 scans, and refined the lowest, which it also tried at 24 other places. Another learned potential climbed from 32 copies of the lowest tops. A second search began from a low pose of WO(C2H4)Cl3* that DFT had relaxed, and DFT also tried pulling that apart. DFT tried 5 of the lowest paths, and a lower one may exist. Moves between sites and conformers are taken to be faster than the step. One calculator jumped between all these structures, which is the likely cause of any warning on its trajectory's energy.", "known_errors": ["Against 15 barriers of small molecules on Ru, Rh, Ir and NiAl, derived from measurements (three are those of functionals that match molecular beams, one of them RPBE), the mean absolute error was 0.41 eV (46% of the mean size) in rev-vdW-DF2, 0.50 (55%) in r²SCAN+rVV10, 0.35 (39%) in optB88-vdW and 0.16 (18%) in RPBE. On average rev-vdW-DF2 put the 7 from the gas 0.56 eV (77%) too low, the 5 splittings on the surface 0.29 eV (31%) too low and the 3 recombinations 0.28 eV (22%) too high. In rev-vdW-DF2, 29 differences between them of over 0.2 eV (0.87 on average) were 58% off, and 86% had the right sign. So rev-vdW-DF2 missed our pass mark (0.2 eV and 25%, with differences under 50% off and 85% right in sign). RPBE met it. Trends between faces are barely tested. No measured case had a halogen, a precursor or a large ligand, or was on Mo or a silicide.", "In all 26 whole reactions that were checked against tabulated enthalpies (of metal halides, carbonyls and RuO₄), all four methods put the way from the gaseous precursor to the film too far uphill, by a mean 1.6 to 1.9 eV a molecule (47% to 57% of the mean size). Their spread doesn't show this error, and how it's shared among the steps is unknown.", "A random 162 steps were searched again on PET-MAD alone, about three times as hard and from another seed. In rev-vdW-DF2 its top was over 0.1 eV lower (about 14% of a typical barrier) in 24, and that much higher in 11. Only 10 of the lower ones were converged saddles that lead to the products, and those were at most 0.5 eV lower.", "As a test of the program alone, VASP made r²SCAN+rVV10 single points on the same structures for 1099 steps of smaller fragments without spin. Its barriers differed from our DFT code's by a mean 0.004 eV (0.6% of their mean size), and by at most 0.03."], "outcome": "On the lowest proposed path DFT couldn't converge this step's saddle, so the barrier is only an estimate, which may be too high or too low. The top is no stationary point: DFT relaxed it with its reacting coordinates held where PET-MAD's path was highest, and with springs on any other bond within the adsorbate that was about to part. Its distances from the slab were held too, as a first relaxation slid away from that point or was otherwise unsound. ", "reaction_energy_eV": {"rev-vdW-DF2": -0.81, "r²SCAN+rVV10": -0.83, "optB88-vdW": -0.84, "RPBE": -1.13, "range": "0.32 eV, 35% of their mean size (0.03 eV without RPBE)", "signs": "agree"}, "in_rev-vdW-DF2": {"apart": {"WO(C2H4)Cl3*": "W to 4 W; C to 1 W; C to 3 W; H to 1 W; Cl to 1 W (×2); O to 3 W", "WOCl3*": "W to 4 W; Cl to 1 W (×2); O to 1 W", "C2H4*": "C to 3 W; H to 1 W (×2); C to 2 W"}, "at_the_top": {"bonds_to_the_slab_Å": {"W1–W(s)": [2.58, 2.64, 3.02], "C2–W(s)": [2.19], "C5–W(s)": [2.34, 2.39, 2.42], "H7–W(s)": [2.03], "Cl8–W(s)": [2.6, 2.72], "Cl10–W(s)": [2.54, 2.65], "O11–W(s)": [2.06, 2.19]}, "own_bonds_Å": {"C2–C5": 1.51, "C5–H7": 1.16, "W1–Cl8": 2.48, "W1–Cl9": 2.37, "W1–Cl10": 2.5, "W1–O11": 1.95}, "bader_charge_e": -2.26, "bader_charges_e": {"W1": 1.26, "C2": -0.33, "C5": -0.49, "Cl8": -0.56, "Cl9": -0.57, "Cl10": -0.56, "O11": -1.08}, "work_function_eV": {"clean": 5.02, "with_it": 5.01}, "d_band_centre_of_the_bonded_atoms_when_clean_eV": 0.0, "largest_move_of_a_slab_atom_Å": 0.15, "wavenumbers_cm-1": "175i 45 54 78 98 122 129 143 177 190 213 241 248 286 297 319 359 408 446 518 587 631 859 927 1005 1078 1109 1329 1390 2304 2718 2779 3004", "structure_Å": "W1 0.00 0.00 2.17; C2 -2.69 -1.45 2.18; H3 -2.19 -1.14 3.11; H4 -3.78 -1.25 2.35; C5 -2.45 -2.87 1.73; H6 -1.62 -3.38 2.28; H7 -3.39 -3.50 1.98; Cl8 -1.67 1.83 2.29; Cl9 -0.26 -0.62 4.44; Cl10 2.01 -1.49 2.19; O11 1.27 1.38 1.67; W(s) -1.94 -1.11 0.15; W(s) 0.73 -1.23 0.02; W(s) -0.17 1.54 0.04; W(s) -1.06 -3.74 -0.01; W(s) -3.81 -3.67 0.01; W(s) -2.94 1.55 0.03; W(s) 3.53 -1.14 0.05; W(s) 2.58 1.46 0.09"}}, "run_times": ["a search for a fragment's poses with the learned potential PET-MAD (75 atoms): 810 s on 16 vCPUs (Intel Xeon).", "a search for a step's saddles with the learned potential PET-MAD, 2 runs (75 atoms): 1,007 to 1,856 s each on 16 vCPUs (AMD EPYC, Intel Xeon).", "rev-vdW-DF2 search for a saddle and its ends in our DFT code, with the learned potential PET-MAD choosing the steps, 3 runs (75 atoms): 1,719 to 20,070 s each on 16 vCPUs (AMD EPYC, Intel Xeon).", "rev-vdW-DF2 relaxation of a slab in our DFT code (64 atoms): 78 s on 16 vCPUs (Intel Xeon).", "rev-vdW-DF2 single point on a slab in our DFT code, with a search for lower electronic states, 3 runs (64 to 75 atoms): 122 to 369 s each on 16 vCPUs (AMD EPYC, Intel Xeon).", "r²SCAN+rVV10 single point on a slab in our DFT code, with a search for lower electronic states, 2 runs (64 to 75 atoms): 151 to 229 s each on 16 vCPUs (AMD EPYC).", "optB88-vdW single point on a slab in our DFT code, with a search for lower electronic states, 2 runs (64 to 75 atoms): 45 to 70 s each on 16 vCPUs (AMD EPYC).", "RPBE single point on a slab in our DFT code, with a search for lower electronic states, 2 runs (64 to 75 atoms): 29 to 97 s each on 16 vCPUs (AMD EPYC, Intel Xeon).", "searches for saddles and their ends with a learned potential, and not DFT (75 atoms): 26 s on one shared H100.", "rev-vdW-DF2 relaxation of a held top in our DFT code, with the learned potential PET-MAD choosing the steps (75 atoms): 188 s on 16 vCPUs (AMD EPYC).", "rev-vdW-DF2 force constants of an adsorbate by finite differences in our DFT code, 2 runs (75 atoms): 1,619 to 1,921 s each on 16 vCPUs (AMD EPYC, Intel Xeon)."]}